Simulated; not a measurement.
{"material": "amorphous In₁₂Se₈₈", "nominal_atomic_percent": {"In": 12.0, "Se": 88.0}, "how_its_cells_were_made": "A learned potential (a NEP) cooled 6 melts of about 100 atoms (starting temperature 1200 K) at 0.7 K/ps, under 0.3 GPa, and another, PET-MAD, annealed them. VASP, in r²SCAN+rVV10 without spin, then relaxed each glass's atoms and volume at 0 K. The melts were cooled under a load, which was chosen to bring six trial glasses near their measured densities. So fast a quench leaves more disorder than a real glass has, and the composition may really crystallise or unmix.", "cell": "Number 5 of 6. One cell's values scatter about the glass's.", "atoms_in_the_cell": {"In": 12, "Se": 88}, "structure": {"method": "A learned potential's quench, last relaxed in r²SCAN+rVV10 by our DFT code.", "cubic_cell_side_angstrom": 14.593, "positions_angstrom": {"In": [[9.88, 5.06, 10.46], [0.88, 5.15, 1.03], [12.04, 5.42, 2.59], [13.37, 5.65, 9.1], [13.0, 7.45, 13.72], [11.71, 2.52, 8.36], [1.12, 6.7, 4.02], [6.81, 5.43, 12.25], [10.81, 5.76, 6.68], [8.34, 8.6, 12.15], [13.1, 8.31, 6.27], [9.86, 5.71, 14.14]], "Se": [[7.74, 12.85, 8.7], [6.6, 0.27, 1.72], [10.95, 10.6, 2.4], [3.14, 13.95, 5.33], [12.27, 3.86, 10.62], [1.95, 5.41, 11.34], [4.88, 3.75, 12.03], [8.11, 0.85, 3.51], [9.33, 10.4, 13.86], [4.44, 5.57, 0.54], [12.94, 10.88, 5.79], [12.1, 10.23, 10.95], [1.84, 3.61, 9.89], [4.75, 9.19, 8.45], [2.78, 4.35, 7.83], [13.15, 4.3, 6.87], [5.81, 9.67, 12.06], [5.86, 2.73, 10.15], [4.4, 13.37, 13.47], [11.45, 7.19, 4.6], [3.54, 12.49, 0.88], [1.15, 0.6, 5.11], [3.5, 7.39, 13.96], [13.57, 0.48, 8.32], [9.39, 4.0, 7.97], [2.72, 3.44, 4.44], [2.99, 0.64, 13.0], [1.69, 0.0, 11.23], [0.41, 7.04, 10.52], [13.47, 1.03, 1.03], [7.81, 6.79, 10.18], [14.35, 4.42, 3.29], [5.31, 0.43, 10.31], [5.05, 9.16, 2.48], [7.35, 6.58, 2.84], [9.58, 0.37, 14.14], [13.26, 12.28, 10.83], [8.74, 13.72, 12.35], [12.5, 2.12, 4.55], [8.24, 7.28, 6.47], [0.06, 9.24, 12.83], [2.93, 3.79, 0.3], [2.16, 11.24, 10.27], [10.41, 0.66, 9.87], [0.23, 12.03, 9.09], [9.58, 12.49, 5.24], [2.52, 9.14, 9.33], [7.52, 7.03, 14.2], [3.53, 5.62, 4.09], [6.43, 10.97, 3.16], [4.88, 5.3, 8.26], [11.94, 3.92, 0.19], [6.94, 0.15, 5.42], [0.51, 13.85, 1.79], [9.81, 10.76, 10.59], [4.61, 2.17, 4.14], [10.91, 7.15, 12.05], [2.36, 10.49, 0.58], [14.22, 13.09, 3.71], [7.64, 11.96, 13.47], [13.77, 4.84, 13.6], [11.34, 7.52, 1.12], [3.26, 0.22, 9.31], [8.69, 0.42, 8.35], [8.47, 4.57, 1.93], [11.83, 0.83, 2.56], [0.9, 7.54, 6.39], [6.84, 5.92, 4.94], [8.91, 9.02, 5.12], [11.72, 7.64, 8.42], [13.12, 10.71, 3.44], [7.69, 1.62, 0.18], [11.46, 13.58, 6.14], [2.4, 11.86, 6.11], [3.57, 8.99, 4.27], [10.06, 3.92, 3.48], [2.03, 10.77, 4.06], [5.92, 2.09, 6.18], [9.22, 11.1, 8.28], [0.11, 10.94, 14.47], [8.87, 3.76, 12.51], [4.49, 7.36, 7.06], [6.96, 10.45, 5.34], [0.79, 1.48, 7.33], [0.89, 7.66, 1.63], [9.82, 12.61, 2.92], [10.71, 1.23, 5.82], [4.6, 7.67, 11.85]]}}, "density": {"method": "The volume that VASP's r²SCAN+rVV10 gave after the learned potential's quench.", "known_error": "It was about 4% under the measured density in 32 chalcogenide glasses and films.", "g_per_cm3": 4.45}, "thermal_conductivity": {"method": "Calculated by the harmonic theory of Allen and Feldman, in r²SCAN+rVV10 without spin, by our plane-wave PAW DFT code. That relaxed the cell's atoms again at its volume, to 0.003 eV/Å, and found its force constants by perturbation theory, at 300 eV and Γ. They were interpolated to 4×4×4 wavevectors. The long-ranged forces of the Born charges are left out in this cell, where the filled and empty levels at that k-point, which may be a defect's, lie within 0.5 eV, and the levels there are smeared by 0.05 eV. A mode's diffusivity sums its couplings to the others by the heat flux, and we gave that sum's delta function a Gaussian's standard deviation of 0.35 meV, which is four spacings of the lower half of the modes. The modes have Bose–Einstein statistics, and the structure is frozen at every temperature. Anharmonicity, the long free paths of sound waves, any electrons' heat and a film's interfaces are left out.", "known_error": "It usually reads low, and it failed its check on changes. For about 35 chalcogenide glasses and films at room temperature, it gave a median of about 0.75 of the measured value, and 0.6 to 1.15 for eight in ten. Most bulk selenides read about 0.7, as did Ge₂Sb₂Te₅, the best-measured film, while one laboratory's films and two Te-rich glasses mostly read high. It followed the changes among bulk Ge–Ga–Se glasses, but among like tellurides it did worse than assuming none. Other temperatures are unchecked, and many such glasses soften or crystallise below 600 K.", "at_300_k_w_per_m_k": 0.124, "along_x_y_and_z_at_300_k_w_per_m_k": [0.125, 0.133, 0.114], "by_temperature_w_per_m_k": {"100 K": 0.115, "150 K": 0.12, "200 K": 0.122, "250 K": 0.123, "300 K": 0.124, "400 K": 0.125, "500 K": 0.125, "600 K": 0.125}}, "run_times": ["r²SCAN+rVV10 relaxation, perturbation theory and Allen–Feldman sums in our DFT code (100 atoms): 942 s on 16 vCPUs (AMD EPYC)."]}